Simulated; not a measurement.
{"formula": "Mn2PdS4", "space_group": "Fd-3m", "property": "optical response and colour of a metal", "method": {"name": "r²SCAN", "program": "dft", "known_error": "In our tests on 21 metals, its reflectance near 633 nm missed the measured one by 4 percentage points in the median, but by 19 to 28 in copper, TiN and AuAl₂, and in an earlier test by 38 in VN."}, "notes": ["The spectrum is that of independent particles, without local fields or spin–orbit coupling. The free electrons' damping isn't calculated, but taken as 0.1 eV. The transitions between bands are smeared by 0.1 eV, and their lifetimes, which would smooth peaks and dips, are left out.", "A reflectance is a flat surface's at normal incidence, and the colour is that of its mirror reflection in daylight. They and ε are means over polarisations. The film is free-standing and has that mean ε, and the sunlight is AM1.5G. The sphere is far smaller than the wavelength, and a value for a range is a mean over photon energy. The dip is the lowest clear local minimum from 390 to 750 nm, and its place is only rough.", "These are the figures of the magnetic order that is given, and can change much with that order. The plasma energy and colour can be far off if the moments are false.", "The lowest plasmon is taken as the first energy at which ε₁ rises through zero with an ε₂ under 2, or under 5 if that zero is sharp. The strongest peak of energy loss can lie far higher. Over 8 eV ε₁ often grazes zero, so the plasmon can be many eV wide, and another zero could have counted. Its energy hasn't been tested against measurement.", "The remaining notes are on the crystal's structure and ground state.", "Without a U, r²SCAN can turn an insulating sulfide or selenide with moments into a metal, as r²SCAN did GaV₄S₈ in our tests, though most such metals had no gap in HSE06 either.", "r²SCAN can give a metal moments that are too large, or that the real one lacks, and can choose the wrong order."], "values": {"unscreened_plasma_energy_of_free_electrons_eV": 2.66, "lowest_plasmon_eV": 20.66, "interband_onset_eV": null, "reflectance_percent": {"450 nm": 40, "550 nm": 33, "633 nm": 47, "650 nm": 47}, "permittivity_at_633_nm": {"ε1": -0.64, "ε2": 12}, "dip_in_reflectance": {"wavelength_nm": 540, "reflectance_percent": 33}, "interband_ε2": {"0.5 eV": 33, "0.75 eV": 27, "1 eV": 23, "1.25 eV": 20, "1.5 eV": 15, "2 eV": 11, "3 eV": 11, "5 eV": 4.9}, "plasmonic_quality_−ε1/ε2_at_633_nm": 0.05, "colour_CIELAB": {"L*": 68, "a*": 10, "b*": -3, "C*": 10}, "sunlight_absorbed_by_an_opaque_piece_percent": 53, "daylight_through_a_10_nm_film_percent": 43, "absorption_of_a_small_sphere_in_water_um2_per_um3": {"400 to 700 nm": 18, "700 to 1350 nm": 7.6}, "mean_interband_ε2_from_800_to_2500_nm": 23}, "structure": {"origin_choice": 2, "cell": {"a": 9.98}, "sites": [["Mn", "16c", 0, 0, 0], ["Pd", "8b", 0.375, 0.375, 0.375], ["S", "32e", 0.2397, 0.2397, 0.2397]], "relaxed_in": "r²SCAN", "starting_structure": "a calculated one, made by putting other elements into a structure from the Materials Project or the Crystallography Open Database and relaxing it with the learned potential PET-OMat"}, "ground_state": {"method": "r²SCAN", "program": "dft", "energy_above_hull_meV_per_atom": 48, "magnetic_order": "ferrimagnetic"}, "notes_on_the_results": {"notes": ["The mean ε₁ first rises through zero at 0.63 eV, but with an ε₂ of 28 that is too damped to count as a plasmon. The lowest zero that is sharp, or has little loss, is the plasmon at 20.66 eV.", "Up to 8 eV, the mean ε₂ of the transitions between bands has a local peak of 12 at 3.1 eV. It is already over 1 at 0.3 eV, the lowest energy that is looked at, so no onset is given. A clear window, in which it stays under 1 just above the plasmon, is looked for only where the plasmon lies under 5 eV.", "Between 0.5 and 5 eV, a small sphere of it in water absorbs with its most prominent peak at 4.04 eV, where its cross-section for each volume is 62 μm² per μm³ and ε is −0.48 + 5.2i. The sphere's plasmon needs ε₁ near −3.5 and a small ε₂."]}, "run_times": {"this_property": ["r²SCAN single point with independent-particle optics (14 atoms, 7×7×7 k-mesh, 183 bands, k·p interpolation between the k-points, spin-polarised): 1.9 min on 4 vCPUs (AMD EPYC)."]}}